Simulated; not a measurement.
{"material": "amorphous Ca₂Sc₂O₅ on GaN", "family": "amorphous insulators on GaN and silicon carbide", "design": {"channel": "GaN", "host": "Ca", "guest": "Sc", "share": 0.5, "nitrogen": 0}, "what": "one periodic stack of amorphous Ca₂Sc₂O₅ and GaN(0001), with two interfaces", "formula": "Ca26Ga120Sc26H18N120O74", "method": "Quenched from the melt with the learned potential PET-MAD, and partly relaxed in r²SCAN with the channel's inner planes held. The barriers use this stack's line-up, HSE06 edges for the channel, and dielectric-dependent PBE0 edges for the vibrating glass. The channel is two mirrored halves, whose backs are capped with hydrogen and face each other across a gap.", "check_against_measurements": {"summary": "Barriers for holes were compared with 18 photoemission values from three groups, mostly of simple oxides on GaN. A change of insulator within one group's values was 0.63 eV off, against 1.03 eV for predicting no change, but among the metal oxides alone it was hardly better than predicting no change. Barriers for electrons failed the same check (1.6 eV off, no better than no change), and oxynitrides, the interface's own dipole and the other properties are unchecked.", "properties": {"barrier for holes": {"bar": "missed, with an error in a change of 0.63 eV, where 0.5 was allowed and predicting no change gives 1.03", "least_change_taken_as_resolved": "0.65 eV"}}, "failed": {"barrier for electrons": "an error in a change of 1.63 eV, against a bar of 0.50 and 1.60 for predicting no change"}}, "known_limit": "Against 12 measured cases on GaN and SiC, ten of this method's conduction edges were within about 0.8 eV, as often high as low. MgO's was about 3 eV too low, and that of an oxide of Al and Ti 1.5 eV too high. So a change in the barrier for electrons between insulators was no better than predicting none.", "caveats": ["By our own rule, a cell is partly crystallised if its cations' strongest Bragg peak is over half a perfect crystal's. Glassy ones have 0.15 to 0.4 of it, and some lie between.", "The hybrid's gaps of these glasses can miss those of real films by about 2 eV either way. Silica's is 9.9 eV against a measured 8.9 (Afanas'ev and Stesmans, 2000), and MgO's barriers on GaN are 2.3 eV for holes and 0.1 for electrons, against a measured 1.2 and 2.8 (Supardan and colleagues, 2019)."], "quench_ps": 13.8, "partly_crystallised": false, "strongest_bragg_peak_of_the_cations": 0.278, "barriers_ev": {"electrons": 1.865, "holes": 0.631}, "r2scan_gap_at_one_k_point_ev": 2.212, "largest_force_left_ev_angstrom": 0.124, "structure_from_learned_potential": {"lattice_angstrom": [[9.567, 5.524, 0.0], [-9.567, 5.524, 0.0], [0.0, 0.0, 50.232]], "sites_fractional": [["Ga", 0.0, 0.4998, 0.5506], ["Ga", 0.1647, 0.833, 0.5593], ["Ga", 0.0002, 0.0002, 0.5595], ["Ga", 0.1709, 0.3337, 0.5593], ["Ga", 0.3354, 0.6654, 0.5582], ["Ga", 0.333, 0.1669, 0.5597], ["Ga", 0.5011, 0.4998, 0.558], ["Ga", 0.6659, 0.8308, 0.5574], ["Ga", 0.4963, 0.9993, 0.5574], ["Ga", 0.6658, 0.3308, 0.5596], ["Ga", 0.8346, 0.6676, 0.5599], ["Ga", 0.8348, 0.1706, 0.5593], ["N", 0.1685, 0.6674, 0.5455], ["N", 0.3296, 0.9997, 0.5457], ["N", 0.1666, 0.1665, 0.5461], ["N", 0.3348, 0.4998, 0.5456], ["N", 0.499, 0.8327, 0.5452], ["N", 0.5002, 0.3323, 0.546], ["N", 0.6683, 0.6649, 0.5454], ["N", 0.8335, 0.0017, 0.5462], ["N", 0.6663, 0.1666, 0.5459], ["N", 0.8321, 0.4993, 0.5458], ["N", 0.9989, 0.8321, 0.5462], ["N", 0.004, 0.3341, 0.5454], ["Ga", 0.1692, 0.6692, 0.506], ["Ga", 0.3328, 0.0006, 0.507], ["Ga", 0.1669, 0.1662, 0.5073], ["Ga", 0.3336, 0.4997, 0.5069], ["Ga", 0.5003, 0.8335, 0.5066], ["Ga", 0.4995, 0.3327, 0.5072], ["Ga", 0.6668, 0.6663, 0.5068], ["Ga", 0.8337, 0.0002, 0.5073], ["Ga", 0.6668, 0.1668, 0.5071], ["Ga", 0.8306, 0.5, 0.5062], ["Ga", 0.9997, 0.8334, 0.5074], ["Ga", 0.0006, 0.331, 0.5061], ["N", 0.0, 0.5, 0.4941], ["N", 0.1667, 0.8333, 0.4941], ["N", 0.0, 0.0, 0.4941], ["N", 0.1667, 0.3333, 0.4941], ["N", 0.3333, 0.6667, 0.4941], ["N", 0.3333, 0.1667, 0.4941], ["N", 0.5, 0.5, 0.4941], ["N", 0.6667, 0.8333, 0.4941], ["N", 0.5, 0.0, 0.4941], ["N", 0.6667, 0.3333, 0.4941], ["N", 0.8333, 0.6667, 0.4941], ["N", 0.8333, 0.1667, 0.4941], ["Ga", 0.0, 0.5, 0.4552], ["Ga", 0.1667, 0.8333, 0.4552], ["Ga", 0.0, 0.0, 0.4552], ["Ga", 0.1667, 0.3333, 0.4552], ["Ga", 0.3333, 0.6667, 0.4552], ["Ga", 0.3333, 0.1667, 0.4552], ["Ga", 0.5, 0.5, 0.4552], ["Ga", 0.6667, 0.8333, 0.4552], ["Ga", 0.5, 0.0, 0.4552], ["Ga", 0.6667, 0.3333, 0.4552], ["Ga", 0.8333, 0.6667, 0.4552], ["Ga", 0.8333, 0.1667, 0.4552], ["N", 0.1667, 0.6667, 0.4424], ["N", 0.3333, 1.0, 0.4424], ["N", 0.1667, 0.1667, 0.4424], ["N", 0.3333, 0.5, 0.4424], ["N", 0.5, 0.8333, 0.4424], ["N", 0.5, 0.3333, 0.4424], ["N", 0.6667, 0.6667, 0.4424], ["N", 0.8333, 1.0, 0.4424], ["N", 0.6667, 0.1667, 0.4424], ["N", 0.8333, 0.5, 0.4424], ["N", 0.0, 0.8333, 0.4424], ["N", 1.0, 0.3333, 0.4424], ["Ga", 0.1667, 0.6667, 0.4035], ["Ga", 0.3333, 1.0, 0.4035], ["Ga", 0.1667, 0.1667, 0.4035], ["Ga", 0.3333, 0.5, 0.4035], ["Ga", 0.5, 0.8333, 0.4035], ["Ga", 0.5, 0.3333, 0.4035], ["Ga", 0.6667, 0.6667, 0.4035], ["Ga", 0.8333, 1.0, 0.4035], ["Ga", 0.6667, 0.1667, 0.4035], ["Ga", 0.8333, 0.5, 0.4035], ["Ga", 0.0, 0.8333, 0.4035], ["Ga", 1.0, 0.3333, 0.4035], ["N", 0.0, 0.5, 0.3907], ["N", 0.1667, 0.8333, 0.3907], ["N", 0.0, 0.0, 0.3907], ["N", 0.1667, 0.3333, 0.3907], ["N", 0.3333, 0.6667, 0.3907], ["N", 0.3333, 0.1667, 0.3907], ["N", 0.5, 0.5, 0.3907], ["N", 0.6667, 0.8333, 0.3907], ["N", 0.5, 0.0, 0.3907], ["N", 0.6667, 0.3333, 0.3907], ["N", 0.8333, 0.6667, 0.3907], ["N", 0.8333, 0.1667, 0.3907], ["Ga", 0.0, 0.5, 0.3517], ["Ga", 0.1667, 0.8333, 0.3517], ["Ga", 0.0, 0.0, 0.3517], ["Ga", 0.1667, 0.3333, 0.3517], ["Ga", 0.3333, 0.6667, 0.3517], ["Ga", 0.3333, 0.1667, 0.3517], ["Ga", 0.5, 0.5, 0.3517], ["Ga", 0.6667, 0.8333, 0.3517], ["Ga", 0.5, 0.0, 0.3517], ["Ga", 0.6667, 0.3333, 0.3517], ["Ga", 0.8333, 0.6667, 0.3517], ["Ga", 0.8333, 0.1667, 0.3517], ["N", 0.1667, 0.6667, 0.339], ["N", 0.3333, 1.0, 0.339], ["N", 0.1667, 0.1667, 0.339], ["N", 0.3333, 0.5, 0.339], ["N", 0.5, 0.8333, 0.339], ["N", 0.5, 0.3333, 0.339], ["N", 0.6667, 0.6667, 0.339], ["N", 0.8333, 1.0, 0.339], ["N", 0.6667, 0.1667, 0.339], ["N", 0.8333, 0.5, 0.339], ["N", 0.0, 0.8333, 0.339], ["N", 1.0, 0.3333, 0.339], ["H", 0.3333, 1.0, 0.3187], ["H", 0.1667, 0.1667, 0.3187], ["H", 0.3333, 0.5, 0.3187], ["H", 0.5, 0.8333, 0.3187], ["H", 0.6667, 0.6667, 0.3187], ["H", 0.6667, 0.1667, 0.3187], ["H", 0.8333, 0.5, 0.3187], ["H", 0.0, 0.8333, 0.3187], ["H", 1.0, 0.3333, 0.3187], ["Ga", 0.0024, 0.5025, 0.0064], ["Ga", 0.1691, 0.8356, 0.999], ["Ga", 0.0054, 0.0002, 0.998], ["Ga", 0.1755, 0.3348, 0.9954], ["Ga", 0.3364, 0.6667, 0.9979], ["Ga", 0.3394, 0.1685, 0.0004], ["Ga", 0.503, 0.5009, 0.9999], ["Ga", 0.6655, 0.8316, 0.9991], ["Ga", 0.5008, 0.9984, 0.9995], ["Ga", 0.6712, 0.3356, 0.9987], ["Ga", 0.837, 0.67, 0.001], ["Ga", 0.8338, 0.1653, 0.0064], ["N", 0.1697, 0.6682, 0.0126], ["N", 0.3359, 0.0004, 0.0132], ["N", 0.1685, 0.1682, 0.0117], ["N", 0.3342, 0.4999, 0.0119], ["N", 0.5017, 0.8328, 0.0128], ["N", 0.5057, 0.335, 0.0129], ["N", 0.6684, 0.6674, 0.0133], ["N", 0.8372, 0.9998, 0.0121], ["N", 0.6685, 0.1681, 0.0128], ["N", 0.8356, 0.5013, 0.0135], ["N", 0.0038, 0.8355, 0.013], ["N", 0.0047, 0.3338, 0.011], ["Ga", 0.1698, 0.6697, 0.052], ["Ga", 0.3336, 0.0003, 0.0515], ["Ga", 0.1669, 0.1669, 0.0507], ["Ga", 0.3336, 0.5002, 0.0507], ["Ga", 0.5002, 0.8331, 0.0512], ["Ga", 0.5003, 0.3337, 0.0515], ["Ga", 0.6662, 0.6664, 0.0517], ["Ga", 0.8338, 0.9972, 0.0519], ["Ga", 0.6645, 0.1666, 0.0522], ["Ga", 0.8317, 0.5001, 0.0525], ["Ga", 0.0011, 0.8341, 0.0515], ["Ga", 0.0029, 0.3335, 0.0525], ["N", 0.0, 0.5, 0.0644], ["N", 0.1667, 0.8333, 0.0644], ["N", 0.0, 0.0, 0.0644], ["N", 0.1667, 0.3333, 0.0644], ["N", 0.3333, 0.6667, 0.0644], ["N", 0.3333, 0.1667, 0.0644], ["N", 0.5, 0.5, 0.0644], ["N", 0.6667, 0.8333, 0.0644], ["N", 0.5, 0.0, 0.0644], ["N", 0.6667, 0.3333, 0.0644], ["N", 0.8333, 0.6667, 0.0644], ["N", 0.8333, 0.1667, 0.0644], ["Ga", 0.0, 0.5, 0.1034], ["Ga", 0.1667, 0.8333, 0.1034], ["Ga", 0.0, 0.0, 0.1034], ["Ga", 0.1667, 0.3333, 0.1034], ["Ga", 0.3333, 0.6667, 0.1034], ["Ga", 0.3333, 0.1667, 0.1034], ["Ga", 0.5, 0.5, 0.1034], ["Ga", 0.6667, 0.8333, 0.1034], ["Ga", 0.5, 0.0, 0.1034], ["Ga", 0.6667, 0.3333, 0.1034], ["Ga", 0.8333, 0.6667, 0.1034], ["Ga", 0.8333, 0.1667, 0.1034], ["N", 0.1667, 0.6667, 0.1162], ["N", 0.3333, 1.0, 0.1162], ["N", 0.1667, 0.1667, 0.1162], ["N", 0.3333, 0.5, 0.1162], ["N", 0.5, 0.8333, 0.1162], ["N", 0.5, 0.3333, 0.1162], ["N", 0.6667, 0.6667, 0.1162], ["N", 0.8333, 1.0, 0.1162], ["N", 0.6667, 0.1667, 0.1162], ["N", 0.8333, 0.5, 0.1162], ["N", 0.0, 0.8333, 0.1162], ["N", 1.0, 0.3333, 0.1162], ["Ga", 0.1667, 0.6667, 0.1551], ["Ga", 0.3333, 1.0, 0.1551], ["Ga", 0.1667, 0.1667, 0.1551], ["Ga", 0.3333, 0.5, 0.1551], ["Ga", 0.5, 0.8333, 0.1551], ["Ga", 0.5, 0.3333, 0.1551], ["Ga", 0.6667, 0.6667, 0.1551], ["Ga", 0.8333, 1.0, 0.1551], ["Ga", 0.6667, 0.1667, 0.1551], ["Ga", 0.8333, 0.5, 0.1551], ["Ga", 0.0, 0.8333, 0.1551], ["Ga", 1.0, 0.3333, 0.1551], ["N", 0.0, 0.5, 0.1679], ["N", 0.1667, 0.8333, 0.1679], ["N", 0.0, 0.0, 0.1679], ["N", 0.1667, 0.3333, 0.1679], ["N", 0.3333, 0.6667, 0.1679], ["N", 0.3333, 0.1667, 0.1679], ["N", 0.5, 0.5, 0.1679], ["N", 0.6667, 0.8333, 0.1679], ["N", 0.5, 0.0, 0.1679], ["N", 0.6667, 0.3333, 0.1679], ["N", 0.8333, 0.6667, 0.1679], ["N", 0.8333, 0.1667, 0.1679], ["Ga", 0.0, 0.5, 0.2068], ["Ga", 0.1667, 0.8333, 0.2068], ["Ga", 0.0, 0.0, 0.2068], ["Ga", 0.1667, 0.3333, 0.2068], ["Ga", 0.3333, 0.6667, 0.2068], ["Ga", 0.3333, 0.1667, 0.2068], ["Ga", 0.5, 0.5, 0.2068], ["Ga", 0.6667, 0.8333, 0.2068], ["Ga", 0.5, 0.0, 0.2068], ["Ga", 0.6667, 0.3333, 0.2068], ["Ga", 0.8333, 0.6667, 0.2068], ["Ga", 0.8333, 0.1667, 0.2068], ["N", 0.1667, 0.6667, 0.2196], ["N", 0.3333, 1.0, 0.2196], ["N", 0.1667, 0.1667, 0.2196], ["N", 0.3333, 0.5, 0.2196], ["N", 0.5, 0.8333, 0.2196], ["N", 0.5, 0.3333, 0.2196], ["N", 0.6667, 0.6667, 0.2196], ["N", 0.8333, 1.0, 0.2196], ["N", 0.6667, 0.1667, 0.2196], ["N", 0.8333, 0.5, 0.2196], ["N", 0.0, 0.8333, 0.2196], ["N", 1.0, 0.3333, 0.2196], ["H", 0.3333, 1.0, 0.2399], ["H", 0.1667, 0.1667, 0.2399], ["H", 0.3333, 0.5, 0.2399], ["H", 0.5, 0.8333, 0.2399], ["H", 0.6667, 0.6667, 0.2399], ["H", 0.6667, 0.1667, 0.2399], ["H", 0.8333, 0.5, 0.2399], ["H", 0.0, 0.8333, 0.2399], ["H", 1.0, 0.3333, 0.2399], ["O", 0.1799, 0.3409, 0.5958], ["O", 0.8092, 0.0066, 0.6462], ["O", 0.7158, 0.8868, 0.753], ["O", 0.3419, 0.9661, 0.643], ["O", 0.1803, 0.9383, 0.846], ["Ca", 0.5002, 0.1675, 0.6215], ["O", 0.444, 0.7011, 0.6882], ["O", 0.6534, 0.8149, 0.5939], ["O", 0.4881, 0.9646, 0.8537], ["O", 0.4772, 0.8358, 0.9145], ["O", 0.959, 0.1864, 0.7045], ["Ca", 0.5205, 0.4657, 0.8816], ["O", 0.3346, 0.1741, 0.5966], ["O", 0.1979, 0.1613, 0.9161], ["Ca", 0.833, 0.1899, 0.6723], ["O", 0.9092, 0.1581, 0.7597], ["Sc", 0.4915, 0.6621, 0.6191], ["Ca", 0.0249, 0.276, 0.8058], ["Ca", 0.1255, 0.3384, 0.9159], ["O", 0.3309, 0.9945, 0.9191], ["Ca", 0.67, 0.0045, 0.6122], ["O", 0.3906, 0.2822, 0.7894], ["O", 0.8658, 0.33, 0.8355], ["O", 0.3351, 0.6815, 0.9623], ["O", 0.5919, 0.0174, 0.6811], ["O", 0.2911, 0.8837, 0.7042], ["Sc", 0.6733, 0.5037, 0.9435], ["O", 0.7639, 0.0253, 0.872], ["Ca", 0.5114, 0.4906, 0.6762], ["Sc", 0.4586, 0.1606, 0.777], ["O", 0.7904, 0.8197, 0.811], ["O", 0.8228, 0.6543, 0.5964], ["Sc", 0.8619, 0.9717, 0.7838], ["Ca", 0.9816, 0.806, 0.8191], ["O", 0.3543, 0.4656, 0.9094], ["Sc", 0.8772, 0.0107, 0.7272], ["Sc", 0.3748, 0.85, 0.6705], ["O", 0.0131, 0.3845, 0.8838], ["O", 0.2824, 0.3746, 0.693], ["Ca", 0.5554, 0.1796, 0.9348], ["O", 0.0017, 0.9954, 0.5959], ["O", 0.5006, 0.501, 0.5955], ["O", 0.053, 0.3333, 0.6555], ["Sc", 0.5768, 0.9795, 0.8883], ["Sc", 0.8495, 0.4611, 0.802], ["O", 0.6777, 0.8283, 0.9631], ["O", 0.228, 0.6755, 0.65], ["O", 0.7545, 0.859, 0.7002], ["Sc", 0.3552, 0.3335, 0.9384], ["Sc", 0.1939, 0.02, 0.9436], ["Ca", 0.2929, 0.0872, 0.8835], ["Ca", 0.4833, 0.0787, 0.7151], ["Ca", 0.8214, 0.5597, 0.7454], ["Ca", 0.0007, 0.1699, 0.6196], ["O", 0.3244, 0.1045, 0.7417], ["Sc", 0.3056, 0.8612, 0.8351], ["O", 0.1677, 0.817, 0.5955], ["O", 0.0117, 0.9802, 0.7496], ["O", 0.4362, 0.2611, 0.856], ["Ca", 0.0343, 0.361, 0.7372], ["O", 0.0638, 0.9999, 0.6943], ["O", 0.6571, 0.6742, 0.6457], ["Ca", 0.6041, 0.5869, 0.8034], ["O", 0.698, 0.3533, 0.9631], ["O", 0.6649, 0.1864, 0.8928], ["O", 0.8337, 0.6677, 0.9647], ["Ca", 0.8261, 0.8307, 0.6186], ["O", 0.0036, 0.9797, 0.9612], ["O", 0.3467, 0.175, 0.9637], ["O", 0.7312, 0.0406, 0.801], ["Ca", 0.6678, 0.8832, 0.8364], ["Ca", 0.5721, 0.1851, 0.8368], ["Ca", 0.1427, 0.4929, 0.6209], ["O", 0.1276, 0.5355, 0.7067], ["O", 0.2398, 0.6872, 0.8606], ["Ca", 0.4925, 0.6654, 0.9348], ["O", 0.4008, 0.7464, 0.8145], ["Sc", 0.3547, 0.8525, 0.9429], ["O", 0.5763, 0.0861, 0.7535], ["O", 0.0196, 0.7364, 0.7261], ["O", 0.1726, 0.3914, 0.7712], ["Sc", 0.2973, 0.5813, 0.7837], ["O", 0.6562, 0.2766, 0.7958], ["O", 0.5418, 0.627, 0.8475], ["O", 0.1838, 0.8488, 0.9629], ["O", 0.507, 0.0046, 0.9638], ["O", 0.1862, 0.3376, 0.9596], ["O", 0.5027, 0.831, 0.6378], ["Sc", 0.8349, 0.2308, 0.8716], ["Sc", 0.3303, 0.331, 0.6204], ["Sc", 0.6585, 0.4952, 0.6146], ["O", 0.4839, 0.6283, 0.7724], ["Sc", 0.1226, 0.2021, 0.6796], ["O", 0.5309, 0.3558, 0.9193], ["Ca", 0.5763, 0.6921, 0.7296], ["O", 0.6644, 0.3422, 0.5959], ["O", 0.1899, 0.4646, 0.8279], ["Ca", 0.2011, 0.2055, 0.7643], ["Sc", 0.1888, 0.7079, 0.7257], ["O", 0.1839, 0.1741, 0.643], ["O", 0.3469, 0.5005, 0.6409], ["Sc", 0.3269, 0.8238, 0.6151], ["O", 0.3306, 0.6604, 0.5951], ["Ca", 0.522, 0.873, 0.776], ["Ca", 0.2679, 0.1528, 0.8243], ["Sc", 0.8241, 0.8171, 0.9447], ["Sc", 0.1424, 0.955, 0.7251], ["O", 0.8471, 0.1943, 0.5951], ["Ca", 0.1708, 0.9904, 0.6211], ["O", 0.683, 0.5712, 0.7117], ["O", 0.892, 0.4059, 0.7659], ["Sc", 0.3602, 0.6182, 0.8455], ["O", 0.7037, 0.6659, 0.9189], ["O", 0.0115, 0.6178, 0.8234], ["O", 0.7959, 0.5902, 0.7879], ["O", 0.4823, 0.9923, 0.594], ["O", 0.5088, 0.4953, 0.9632], ["O", 0.059, 0.0943, 0.8028], ["Ca", 0.8714, 0.7513, 0.6929], ["Sc", 0.751, 0.1855, 0.7736], ["Sc", 0.2448, 0.5253, 0.677], ["Sc", 0.0624, 0.5155, 0.8502], ["Sc", 0.6406, 0.8582, 0.67], ["O", 0.3854, 0.025, 0.8064], ["O", 0.5165, 0.3597, 0.6414], ["O", 0.2914, 0.7186, 0.7582]]}, "structure_after_r2scan": {"lattice_angstrom": [[9.567, 5.524, 0.0], [-9.567, 5.524, 0.0], [0.0, 0.0, 50.232]], "sites_fractional": [["Ga", 0.9985, 0.4997, 0.5508], ["Ga", 0.1627, 0.8327, 0.5593], ["Ga", 0.9975, 0.9992, 0.5598], ["Ga", 0.1687, 0.3333, 0.5595], ["Ga", 0.3336, 0.665, 0.5584], ["Ga", 0.3309, 0.1667, 0.5599], ["Ga", 0.499, 0.4992, 0.5585], ["Ga", 0.6637, 0.8299, 0.5579], ["Ga", 0.494, 0.9991, 0.5577], ["Ga", 0.6643, 0.3312, 0.5605], ["Ga", 0.8324, 0.6668, 0.5605], ["Ga", 0.8321, 0.1697, 0.5593], ["N", 0.1672, 0.6674, 0.5455], ["N", 0.3279, 0.9997, 0.5457], ["N", 0.1644, 0.1659, 0.5463], ["N", 0.3331, 0.4994, 0.5457], ["N", 0.4974, 0.8326, 0.5454], ["N", 0.4988, 0.3323, 0.5463], ["N", 0.6663, 0.6644, 0.5457], ["N", 0.8312, 0.0006, 0.5463], ["N", 0.6639, 0.1669, 0.546], ["N", 0.8305, 0.4991, 0.5462], ["N", 0.9966, 0.8315, 0.5463], ["N", 0.0019, 0.3335, 0.5455], ["Ga", 0.1691, 0.6692, 0.5062], ["Ga", 0.3326, 0.0007, 0.5072], ["Ga", 0.1666, 0.1661, 0.5075], ["Ga", 0.3335, 0.4997, 0.507], ["Ga", 0.5002, 0.8337, 0.5069], ["Ga", 0.4994, 0.3327, 0.5075], ["Ga", 0.6666, 0.6663, 0.5071], ["Ga", 0.8334, 1.0, 0.5075], ["Ga", 0.6663, 0.1669, 0.5073], ["Ga", 0.8301, 0.5, 0.5066], ["Ga", 0.9993, 0.8333, 0.5075], ["Ga", 0.0005, 0.331, 0.5062], ["N", 0.0, 0.5, 0.4941], ["N", 0.1667, 0.8333, 0.4941], ["N", 0.0, 0.0, 0.4941], ["N", 0.1667, 0.3333, 0.4941], ["N", 0.3333, 0.6667, 0.4941], ["N", 0.3333, 0.1667, 0.4941], ["N", 0.5, 0.5, 0.4941], ["N", 0.6667, 0.8333, 0.4941], ["N", 0.5, 0.0, 0.4941], ["N", 0.6667, 0.3333, 0.4941], ["N", 0.8333, 0.6667, 0.4941], ["N", 0.8333, 0.1667, 0.4941], ["Ga", 0.0, 0.5, 0.4552], ["Ga", 0.1667, 0.8333, 0.4552], ["Ga", 0.0, 0.0, 0.4552], ["Ga", 0.1667, 0.3333, 0.4552], ["Ga", 0.3333, 0.6667, 0.4552], ["Ga", 0.3333, 0.1667, 0.4552], ["Ga", 0.5, 0.5, 0.4552], ["Ga", 0.6667, 0.8333, 0.4552], ["Ga", 0.5, 0.0, 0.4552], ["Ga", 0.6667, 0.3333, 0.4552], ["Ga", 0.8333, 0.6667, 0.4552], ["Ga", 0.8333, 0.1667, 0.4552], ["N", 0.1667, 0.6667, 0.4424], ["N", 0.3333, 1.0, 0.4424], ["N", 0.1667, 0.1667, 0.4424], ["N", 0.3333, 0.5, 0.4424], ["N", 0.5, 0.8333, 0.4424], ["N", 0.5, 0.3333, 0.4424], ["N", 0.6667, 0.6667, 0.4424], ["N", 0.8333, 1.0, 0.4424], ["N", 0.6667, 0.1667, 0.4424], ["N", 0.8333, 0.5, 0.4424], ["N", 0.0, 0.8333, 0.4424], ["N", 1.0, 0.3333, 0.4424], ["Ga", 0.1667, 0.6667, 0.4035], ["Ga", 0.3333, 1.0, 0.4035], ["Ga", 0.1667, 0.1667, 0.4035], ["Ga", 0.3333, 0.5, 0.4035], ["Ga", 0.5, 0.8333, 0.4035], ["Ga", 0.5, 0.3333, 0.4035], ["Ga", 0.6667, 0.6667, 0.4035], ["Ga", 0.8333, 1.0, 0.4035], ["Ga", 0.6667, 0.1667, 0.4035], ["Ga", 0.8333, 0.5, 0.4035], ["Ga", 0.0, 0.8333, 0.4035], ["Ga", 1.0, 0.3333, 0.4035], ["N", 0.0, 0.5, 0.3907], ["N", 0.1667, 0.8333, 0.3907], ["N", 0.0, 0.0, 0.3907], ["N", 0.1667, 0.3333, 0.3907], ["N", 0.3333, 0.6667, 0.3907], ["N", 0.3333, 0.1667, 0.3907], ["N", 0.5, 0.5, 0.3907], ["N", 0.6667, 0.8333, 0.3907], ["N", 0.5, 0.0, 0.3907], ["N", 0.6667, 0.3333, 0.3907], ["N", 0.8333, 0.6667, 0.3907], ["N", 0.8333, 0.1667, 0.3907], ["Ga", 0.0, 0.5, 0.3517], ["Ga", 0.1667, 0.8333, 0.3517], ["Ga", 0.0, 0.0, 0.3517], ["Ga", 0.1667, 0.3333, 0.3517], ["Ga", 0.3333, 0.6667, 0.3517], ["Ga", 0.3333, 0.1667, 0.3517], ["Ga", 0.5, 0.5, 0.3517], ["Ga", 0.6667, 0.8333, 0.3517], ["Ga", 0.5, 0.0, 0.3517], ["Ga", 0.6667, 0.3333, 0.3517], ["Ga", 0.8333, 0.6667, 0.3517], ["Ga", 0.8333, 0.1667, 0.3517], ["N", 0.1667, 0.6667, 0.339], ["N", 0.3333, 1.0, 0.339], ["N", 0.1667, 0.1667, 0.339], ["N", 0.3333, 0.5, 0.339], ["N", 0.5, 0.8333, 0.339], ["N", 0.5, 0.3333, 0.339], ["N", 0.6667, 0.6667, 0.339], ["N", 0.8333, 1.0, 0.339], ["N", 0.6667, 0.1667, 0.339], ["N", 0.8333, 0.5, 0.339], ["N", 0.0, 0.8333, 0.339], ["N", 1.0, 0.3333, 0.339], ["H", 0.3333, 1.0, 0.3187], ["H", 0.1667, 0.1667, 0.3187], ["H", 0.3333, 0.5, 0.3187], ["H", 0.5, 0.8333, 0.3187], ["H", 0.6667, 0.6667, 0.3187], ["H", 0.6667, 0.1667, 0.3187], ["H", 0.8333, 0.5, 0.3187], ["H", 0.0, 0.8333, 0.3187], ["H", 1.0, 0.3333, 0.3187], ["Ga", 0.0017, 0.5033, 0.0061], ["Ga", 0.168, 0.8358, 0.999], ["Ga", 0.0045, 0.0002, 0.9979], ["Ga", 0.1738, 0.3344, 0.9954], ["Ga", 0.3356, 0.6668, 0.9983], ["Ga", 0.3381, 0.1685, 0.0002], ["Ga", 0.5018, 0.501, 0.9996], ["Ga", 0.6637, 0.8314, 0.9992], ["Ga", 0.4998, 0.9985, 0.9994], ["Ga", 0.6702, 0.3367, 0.9985], ["Ga", 0.8356, 0.6701, 0.0008], ["Ga", 0.8329, 0.1656, 0.006], ["N", 0.1691, 0.6688, 0.0127], ["N", 0.335, 0.0008, 0.0131], ["N", 0.1678, 0.168, 0.0117], ["N", 0.3332, 0.4994, 0.0119], ["N", 0.5009, 0.8335, 0.013], ["N", 0.5045, 0.3352, 0.0128], ["N", 0.6671, 0.6673, 0.0132], ["N", 0.8363, 0.0, 0.0121], ["N", 0.6678, 0.1688, 0.0127], ["N", 0.8349, 0.5018, 0.0134], ["N", 0.0026, 0.8355, 0.013], ["N", 0.0038, 0.3345, 0.0112], ["Ga", 0.1696, 0.6697, 0.0519], ["Ga", 0.3334, 0.0004, 0.0514], ["Ga", 0.1668, 0.1668, 0.0506], ["Ga", 0.3335, 0.5, 0.0506], ["Ga", 0.5001, 0.8332, 0.0512], ["Ga", 0.5001, 0.3337, 0.0513], ["Ga", 0.6659, 0.6663, 0.0515], ["Ga", 0.8338, 0.9973, 0.0517], ["Ga", 0.6643, 0.1667, 0.0519], ["Ga", 0.8316, 0.5003, 0.0523], ["Ga", 0.0009, 0.834, 0.0513], ["Ga", 0.0029, 0.3336, 0.0522], ["N", 0.0, 0.5, 0.0644], ["N", 0.1667, 0.8333, 0.0644], ["N", 0.0, 0.0, 0.0644], ["N", 0.1667, 0.3333, 0.0644], ["N", 0.3333, 0.6667, 0.0644], ["N", 0.3333, 0.1667, 0.0644], ["N", 0.5, 0.5, 0.0644], ["N", 0.6667, 0.8333, 0.0644], ["N", 0.5, 0.0, 0.0644], ["N", 0.6667, 0.3333, 0.0644], ["N", 0.8333, 0.6667, 0.0644], ["N", 0.8333, 0.1667, 0.0644], ["Ga", 0.0, 0.5, 0.1034], ["Ga", 0.1667, 0.8333, 0.1034], ["Ga", 0.0, 0.0, 0.1034], ["Ga", 0.1667, 0.3333, 0.1034], ["Ga", 0.3333, 0.6667, 0.1034], ["Ga", 0.3333, 0.1667, 0.1034], ["Ga", 0.5, 0.5, 0.1034], ["Ga", 0.6667, 0.8333, 0.1034], ["Ga", 0.5, 0.0, 0.1034], ["Ga", 0.6667, 0.3333, 0.1034], ["Ga", 0.8333, 0.6667, 0.1034], ["Ga", 0.8333, 0.1667, 0.1034], ["N", 0.1667, 0.6667, 0.1162], ["N", 0.3333, 1.0, 0.1162], ["N", 0.1667, 0.1667, 0.1162], ["N", 0.3333, 0.5, 0.1162], ["N", 0.5, 0.8333, 0.1162], ["N", 0.5, 0.3333, 0.1162], ["N", 0.6667, 0.6667, 0.1162], ["N", 0.8333, 1.0, 0.1162], ["N", 0.6667, 0.1667, 0.1162], ["N", 0.8333, 0.5, 0.1162], ["N", 0.0, 0.8333, 0.1162], ["N", 1.0, 0.3333, 0.1162], ["Ga", 0.1667, 0.6667, 0.1551], ["Ga", 0.3333, 1.0, 0.1551], ["Ga", 0.1667, 0.1667, 0.1551], ["Ga", 0.3333, 0.5, 0.1551], ["Ga", 0.5, 0.8333, 0.1551], ["Ga", 0.5, 0.3333, 0.1551], ["Ga", 0.6667, 0.6667, 0.1551], ["Ga", 0.8333, 1.0, 0.1551], ["Ga", 0.6667, 0.1667, 0.1551], ["Ga", 0.8333, 0.5, 0.1551], ["Ga", 0.0, 0.8333, 0.1551], ["Ga", 1.0, 0.3333, 0.1551], ["N", 0.0, 0.5, 0.1679], ["N", 0.1667, 0.8333, 0.1679], ["N", 0.0, 0.0, 0.1679], ["N", 0.1667, 0.3333, 0.1679], ["N", 0.3333, 0.6667, 0.1679], ["N", 0.3333, 0.1667, 0.1679], ["N", 0.5, 0.5, 0.1679], ["N", 0.6667, 0.8333, 0.1679], ["N", 0.5, 0.0, 0.1679], ["N", 0.6667, 0.3333, 0.1679], ["N", 0.8333, 0.6667, 0.1679], ["N", 0.8333, 0.1667, 0.1679], ["Ga", 0.0, 0.5, 0.2068], ["Ga", 0.1667, 0.8333, 0.2068], ["Ga", 0.0, 0.0, 0.2068], ["Ga", 0.1667, 0.3333, 0.2068], ["Ga", 0.3333, 0.6667, 0.2068], ["Ga", 0.3333, 0.1667, 0.2068], ["Ga", 0.5, 0.5, 0.2068], ["Ga", 0.6667, 0.8333, 0.2068], ["Ga", 0.5, 0.0, 0.2068], ["Ga", 0.6667, 0.3333, 0.2068], ["Ga", 0.8333, 0.6667, 0.2068], ["Ga", 0.8333, 0.1667, 0.2068], ["N", 0.1667, 0.6667, 0.2196], ["N", 0.3333, 1.0, 0.2196], ["N", 0.1667, 0.1667, 0.2196], ["N", 0.3333, 0.5, 0.2196], ["N", 0.5, 0.8333, 0.2196], ["N", 0.5, 0.3333, 0.2196], ["N", 0.6667, 0.6667, 0.2196], ["N", 0.8333, 1.0, 0.2196], ["N", 0.6667, 0.1667, 0.2196], ["N", 0.8333, 0.5, 0.2196], ["N", 0.0, 0.8333, 0.2196], ["N", 1.0, 0.3333, 0.2196], ["H", 0.3333, 1.0, 0.2399], ["H", 0.1667, 0.1667, 0.2399], ["H", 0.3333, 0.5, 0.2399], ["H", 0.5, 0.8333, 0.2399], ["H", 0.6667, 0.6667, 0.2399], ["H", 0.6667, 0.1667, 0.2399], ["H", 0.8333, 0.5, 0.2399], ["H", 0.0, 0.8333, 0.2399], ["H", 1.0, 0.3333, 0.2399], ["O", 0.1733, 0.3394, 0.596], ["O", 0.798, 0.0095, 0.6472], ["O", 0.6882, 0.8825, 0.7531], ["O", 0.3329, 0.9649, 0.6429], ["O", 0.133, 0.9239, 0.8454], ["Ca", 0.4946, 0.1672, 0.6219], ["O", 0.4256, 0.7035, 0.6886], ["O", 0.6485, 0.8137, 0.5944], ["O", 0.412, 0.977, 0.8598], ["O", 0.4597, 0.8237, 0.914], ["O", 0.9401, 0.1857, 0.704], ["Ca", 0.4898, 0.4505, 0.8801], ["O", 0.3291, 0.1737, 0.5967], ["O", 0.1921, 0.1565, 0.9159], ["Ca", 0.8219, 0.1978, 0.6717], ["O", 0.8741, 0.157, 0.7584], ["Sc", 0.4855, 0.6607, 0.6196], ["Ca", 0.9926, 0.2828, 0.803], ["Ca", 0.1131, 0.3277, 0.9149], ["O", 0.3305, 0.9934, 0.9191], ["Ca", 0.6627, 0.0023, 0.6125], ["O", 0.3621, 0.2832, 0.7898], ["O", 0.8259, 0.3221, 0.8367], ["O", 0.3326, 0.6803, 0.9628], ["O", 0.5769, 0.0211, 0.6817], ["O", 0.2701, 0.8797, 0.7046], ["Sc", 0.6691, 0.505, 0.9425], ["O", 0.7009, 0.005, 0.8673], ["Ca", 0.4963, 0.4875, 0.6763], ["Sc", 0.4227, 0.1513, 0.777], ["O", 0.7805, 0.8315, 0.8108], ["O", 0.8169, 0.654, 0.5968], ["Sc", 0.8396, 0.9755, 0.7839], ["Ca", 0.9364, 0.7788, 0.821], ["O", 0.3401, 0.4615, 0.9099], ["Sc", 0.8475, 0.0096, 0.7276], ["Sc", 0.3549, 0.8453, 0.6713], ["O", 0.9954, 0.356, 0.8814], ["O", 0.2674, 0.3723, 0.6929], ["Ca", 0.5471, 0.1813, 0.9355], ["O", 0.9934, 0.9937, 0.5962], ["O", 0.4936, 0.4993, 0.5959], ["O", 0.0425, 0.3345, 0.6555], ["Sc", 0.5323, 0.974, 0.8885], ["Sc", 0.8101, 0.4484, 0.8032], ["O", 0.6741, 0.8295, 0.9633], ["O", 0.2153, 0.6739, 0.6497], ["O", 0.7317, 0.8521, 0.7008], ["Sc", 0.3474, 0.3328, 0.9383], ["Sc", 0.191, 0.0186, 0.9431], ["Ca", 0.276, 0.0685, 0.8818], ["Ca", 0.4565, 0.0796, 0.7151], ["Ca", 0.7958, 0.5649, 0.7477], ["Ca", 0.9922, 0.1689, 0.6199], ["O", 0.2972, 0.105, 0.7416], ["Sc", 0.2633, 0.8532, 0.8355], ["O", 0.1627, 0.8176, 0.5954], ["O", 0.9858, 0.9837, 0.7491], ["O", 0.4043, 0.2536, 0.8547], ["Ca", 0.9988, 0.3599, 0.7366], ["O", 0.0457, 0.9966, 0.6936], ["O", 0.6506, 0.6598, 0.6444], ["Ca", 0.5287, 0.5183, 0.8022], ["O", 0.695, 0.3565, 0.963], ["O", 0.6513, 0.1806, 0.8953], ["O", 0.8279, 0.6674, 0.9648], ["Ca", 0.8199, 0.8292, 0.6195], ["O", 0.0017, 0.9791, 0.9614], ["O", 0.3424, 0.1738, 0.9636], ["O", 0.6968, 0.0347, 0.8005], ["Ca", 0.6324, 0.8556, 0.8337], ["Ca", 0.5386, 0.1749, 0.8364], ["Ca", 0.1379, 0.4926, 0.6209], ["O", 0.1104, 0.5358, 0.7066], ["O", 0.204, 0.675, 0.8611], ["Ca", 0.4871, 0.6639, 0.9344], ["O", 0.3798, 0.7542, 0.8166], ["Sc", 0.3494, 0.8492, 0.9432], ["O", 0.5397, 0.0781, 0.7537], ["O", 0.9934, 0.734, 0.7268], ["O", 0.1428, 0.3953, 0.7692], ["Sc", 0.2631, 0.5797, 0.7844], ["O", 0.618, 0.268, 0.7957], ["O", 0.501, 0.6012, 0.8454], ["O", 0.1796, 0.8471, 0.963], ["O", 0.504, 0.0037, 0.9637], ["O", 0.1772, 0.333, 0.9596], ["O", 0.494, 0.8288, 0.6382], ["Sc", 0.8047, 0.2127, 0.871], ["Sc", 0.3224, 0.3291, 0.621], ["Sc", 0.6513, 0.4978, 0.616], ["O", 0.4488, 0.6215, 0.7733], ["Sc", 0.1054, 0.1987, 0.6798], ["O", 0.5234, 0.3582, 0.9189], ["Ca", 0.5507, 0.6864, 0.7305], ["O", 0.6605, 0.3436, 0.5968], ["O", 0.1617, 0.4687, 0.8251], ["Ca", 0.1757, 0.212, 0.7633], ["Sc", 0.1626, 0.7058, 0.7264], ["O", 0.1737, 0.1732, 0.6432], ["O", 0.3388, 0.5003, 0.6413], ["Sc", 0.3204, 0.8228, 0.6154], ["O", 0.3262, 0.6598, 0.5952], ["Ca", 0.494, 0.8657, 0.7761], ["Ca", 0.2275, 0.1404, 0.8239], ["Sc", 0.8201, 0.818, 0.9449], ["Sc", 0.1155, 0.9531, 0.7256], ["O", 0.8398, 0.1907, 0.595], ["Ca", 0.1648, 0.9913, 0.6211], ["O", 0.66, 0.5657, 0.7126], ["O", 0.8596, 0.4012, 0.7672], ["Sc", 0.3278, 0.6118, 0.8452], ["O", 0.7008, 0.6703, 0.9191], ["O", 0.9773, 0.6024, 0.8238], ["O", 0.7513, 0.5759, 0.7905], ["O", 0.4767, 0.9915, 0.5941], ["O", 0.5041, 0.4944, 0.963], ["O", 0.0361, 0.1131, 0.8009], ["Ca", 0.8462, 0.745, 0.6929], ["Sc", 0.7146, 0.1784, 0.7735], ["Sc", 0.2292, 0.523, 0.6777], ["Sc", 0.0301, 0.5016, 0.8504], ["Sc", 0.6249, 0.8694, 0.6716], ["O", 0.3472, 0.0183, 0.8067], ["O", 0.506, 0.3553, 0.6419], ["O", 0.2577, 0.7194, 0.7599]]}, "definitions": "The barrier for holes is the channel's valence edge less the insulator's, and that for electrons is the insulator's conduction edge less the channel's. By our own rule, the glass's valence edge passes over one filled level for every 20 anions, which in oxides usually puts it 0.2 to 0.7 eV under the highest, and with nitrogen can put it further. Its conduction edge passes over up to as many empty levels that are spread over fewer than ten atoms.", "run_times": ["r²SCAN and HSE06 on the channel's crystal (4 atoms): 11 s on 16 vCPUs (Intel Xeon).", "melt, quench and vibrations of the glass with PET-MAD, 6 runs (108 atoms): 1,427 to 1,481 s each on 4 vCPUs (Intel Xeon).", "r²SCAN relaxation of the glass in the DFT code, 6 runs (108 atoms): 115 to 456 s each on 16 vCPUs (AMD EPYC).", "levels of the glass in the DFT code, once with HSE06 and twice with dielectric-dependent PBE0, 6 runs (108 atoms): 247 to 586 s each on 16 vCPUs (AMD EPYC, Intel Xeon).", "melt and quench of the insulator on the channel with PET-MAD, 10 runs (294 atoms): 735 to 2,307 s each on 16 vCPUs (AMD EPYC, Intel Xeon).", "r²SCAN relaxation of the stack in the DFT code, 10 runs (384 atoms): 409 to 1,208 s each on 16 vCPUs (AMD EPYC, Intel Xeon)."]}